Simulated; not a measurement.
{"formula": "La6ZnIn", "space_group": "I4/mmm", "property": "magnetic moments under pressure", "method": {"name": "r²SCAN, from cells of slightly less and more volume with the shape and atoms relaxed, at 0 K", "program": "dft", "known_error": "In our tests of r²SCAN on three strongly magnetic metals, the net moment's fall with pressure was within 12% of the measured one in two of them, but three times too small in YFe₂, and in 29 crystals whose d ln m/d ln V was 1 or more, another meta-GGA found no magnetic order in half, and typically differed by a factor of two in the rest."}, "notes": ["The remaining notes are on the crystal's structure and ground state.", "r²SCAN can give a metal moments that are too large, or that the real one lacks, and can choose the wrong order."], "structure": {"cell": {"a": 5.566, "c": 17.611}, "sites": [["La", "4e", 0, 0, 0.2518], ["La", "8g", 0, 0.5, 0.1042], ["Zn", "2a", 0, 0, 0], ["In", "2b", 0, 0, 0.5]], "relaxed_in": "r²SCAN", "starting_structure": "a calculated one from the Alexandria database"}, "values": {"log_moment_slope_with_log_volume": 1.4, "hydrostatic_bulk_modulus_GPa": 32.8}, "ground_state": {"method": "r²SCAN", "program": "dft", "energy_above_hull_meV_per_atom": 28, "magnetic_order": "antiferromagnetic"}, "notes_on_the_results": {"notes": ["With 2% less and more volume (steps of 0.02 in ln V), and the shape and atoms relaxed, in the same magnetic order, the pressure changes by +0.68 and −0.63 GPa, which is a bulk modulus of 32.8 GPa. Each 1% of volume changes a by 0.28% and c by 0.44%.", "The integral of the spin density's size, which is 0.61 μB per atom, changes by −2.81% when squeezed and by +2.78% when stretched, so d ln m/d ln V is 1.40."]}, "run_times": {"this_property": ["r²SCAN relaxation in a fixed cell, 5 runs (16 atoms, 243 k-points, spin-polarised): from 43 s (1 step) to 76 s (3 steps) on 16 vCPUs, summing to 4.8 min."]}}